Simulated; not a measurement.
{"property": "hyperfine couplings of a paramagnetic defect, as ESR and ENDOR would see them", "host": "zinc-blende GaAs", "formula": "GaAs", "defect": "N on a site of As next to S on a site of As", "symbol": "N_As–S_As", "charge": 0, "spin_S": "1/2", "method": "Every coupling is calculated by DFT, and not measured, in the plane-wave PAW program VASP 6.6.1 (a patched build), with the tensors as in Szász, Hornos, Marsman and Gali (Phys. Rev. B 88, 075202). Each is under its method's name: the screened hybrid HSE06; DD-PBE0, an unscreened hybrid with a share of 1/ε∞ = 0.086 of exact exchange (with ε∞ from r²SCAN in our DFT code); the meta-GGA r²SCAN; or the GGA PBEsol. With less exact exchange a trapped carrier tends to spread further. The cell has 216 sites, on r²SCAN's lattice from our DFT code, with one mean-value k-point, a cutoff of 400 eV and the PAW files As_GW, Ga_GW, N and S_GW. The starting structure and the spin came from an earlier search over sites, shapes and spins, in r²SCAN and HSE06 in our DFT code. HSE06 relaxed it at that spin, aiming at forces under 0.05 eV/Å. Each method was then made self-consistent at that one structure and spin, from HSE06's orbitals. To show the one k-point's error, which is probably smaller in the hybrids, PBEsol was also run on a 2×2×2 Monkhorst–Pack mesh. The contact term includes VASP's perturbative term for the core's polarisation at N, which VASP finds with a GGA's potential in every method. It leaves out the frozen core's polarisation at As, Ga and S. No quadrupole coupling is given for Ga, as the field gradient there depends too much on the PAW file or on spin–orbit coupling. The calculation is scalar-relativistic, with no spin–orbit coupling, and so has no g shift and no orbital term. It has no vibrations either. Nuclear spins, moments and abundances are from EasySpin's table, after Stone (IAEA INDC(NDS)-0658 and 0650).", "lab_check": "For nuclei other than transition-metal guests' own, the method passed its check against 73 measured couplings of 45 centres: HSE06's median error in a coupling's size was 7%, with 65 within 30%. DD-PBE0's was 7%, r²SCAN's 10% and PBEsol's 19%. HSE06's median error in 16 measured quadrupole couplings' sizes was 8%, and 58 of 71 centres had the point group of their source's model. Signs weren't checked, and many of the measured values were read from abstracts or from others' tables. Another 8 measured centres have no finished calculation.", "known_error": "In tests in HSE06 on a few centres, the largest coupling of the atom with the most spin changed by up to 7% in a cell twice as large (5 centres, in SiC, AlN, Si₃N₄ and HfO₂), by up to 3% with a higher cutoff and finer grids (9 centres), and by under 1% when relaxed further (10). In the first two of those tests, weaker couplings changed by up to 11% and 6%. All of those were at the Γ point. For five more centres in smaller cells of InGaZnO₄, In₂O₃ and ZnO, three of them at a mean-value point, the higher cutoff and finer grids changed none by over 4%. In narrower gaps the spin reaches further, and the errors are larger: for Se⁺ in Si, in PBEsol, 512 sites on a mesh changed the nearest Si's coupling by about 20%, and a weaker one by over a factor of two. Each PAW file was tested on a few small radicals or free ions, against all-electron X2C in PySCF in the same functional, with the coupling's operator by our own code. Each isotope below has VASP's error in a for the worst test with s-like spin, and for the worst with pure p or d spin, whose a comes from polarisation alone, where there was such a test. Those errors are percentages of the all-electron HSE06 value, and a positive one lies on the side away from zero. With p or d spin, much of r²SCAN's and PBEsol's difference from HSE06 in a is this error in the core's treatment, so b and the atoms' spins compare the functionals more fairly. The field gradients weren't tested in that way. Quadrupole couplings of B, Zn, Ga, Ge and In may be somewhat off. Searching 61 defects again, with three times the random moves, found a lower state at 7 of their 183 stable charges (4%).", "definitions": "Couplings are for H = S·A·I, with the state's whole spin S, and include the sign of the isotope's magnetic moment. The isotropic part a is the contact term. The axial part b is half of the dipolar principal value of largest size, so an axial tensor has a + 2b along its axis and a − b across it. At g = 2, 28.0 MHz splits a line by 1 mT. Vzz is the electric field gradient's principal value of largest size, and η is |Vxx − Vyy|/|Vzz|. In the methods other than HSE06, b and Vzz are from the principal values whose axes lie nearest to HSE06's. An atom's spin is the net spin, in electrons, of all the space that is nearer to it than to any other atom, so a vacancy's is shared among its neighbours. The parts by angular momentum are those within its PAW sphere, which misses much of a diffuse orbital and can take in some of a neighbour's. Places are in Å from the defect's middle. They and the axes are in the Cartesian frame of the primitive cell below. A small v is a vacancy.", "notes": ["In the search this charge was never the lowest, at any Fermi level in the gap, so it would be seen only out of equilibrium, as after light or irradiation.", "In HSE06 15% of the net spin lies on the half of the cell's atoms that are furthest from the defect and from its main spins, so its couplings probably depend on the cell's size."], "structure_in_HSE06": {"in_words": "One N lies on a 4-fold site of As, with 4 Ga at 2.04 to 2.08 Å. One S lies on a 4-fold site of As, with 4 Ga at 2.42 to 2.72 Å. Those two atoms are 4.21 Å apart.", "atoms_as_element_x_y_z_spin": ["N 1.49 1.49 0.01 0.09", "S -1.49 -1.49 -0.01 0.05", "Ga 0.24 2.62 1.16 0.02", "Ga 2.66 2.65 -1.21 0.04", "Ga 2.63 0.23 1.16 0.02", "Ga 0.27 0.25 -1.14 0.23", "Ga -2.85 -0.06 1.38 0.00", "Ga -0.05 -2.85 1.38 0.00", "Ga -2.88 -2.89 -1.41 0.03"]}, "spin_on_all_atoms_by_element": {"HSE06": {"As": 0.31, "Ga": 0.54, "N": 0.09, "S": 0.05}, "DD-PBE0": {"As": 0.34, "Ga": 0.53, "N": 0.08, "S": 0.05}, "r²SCAN": {"As": 0.33, "Ga": 0.53, "N": 0.09, "S": 0.05}, "PBEsol": {"As": 0.36, "Ga": 0.52, "N": 0.07, "S": 0.04}, "PBEsol on the mesh": {"As": 0.36, "Ga": 0.52, "N": 0.08, "S": 0.04}}, "isotopes": {"¹⁴N": {"I": "1", "γ/2π_MHz/T": 3.078, "Q_barn": 0.02044, "natural_abundance_percent": 99.632, "tests_on_radicals": {"with s-like spin": {"all_electron_a_in_HSE06_MHz": 127, "VASP's_error_percent": {"HSE06": 2, "r²SCAN": 13, "PBEsol": 5}}, "with pure p spin": {"all_electron_a_in_HSE06_MHz": 26.2, "VASP's_error_percent": {"HSE06": 6, "r²SCAN": 67, "PBEsol": 22}}, "VASP's_error_in_b_in_HSE06_percent": 3}}, "³³S": {"I": "3/2", "γ/2π_MHz/T": 3.272, "Q_barn": -0.0678, "natural_abundance_percent": 0.76, "tests_on_radicals": {"with s-like spin": {"all_electron_a_in_HSE06_MHz": 230, "VASP's_error_percent": {"HSE06": 1, "r²SCAN": -3, "PBEsol": 3}}, "with pure p spin": {"all_electron_a_in_HSE06_MHz": 34.3, "VASP's_error_percent": {"HSE06": -1, "r²SCAN": -18, "PBEsol": 18}}, "VASP's_error_in_b_in_HSE06_percent": 0}}, "⁶⁹Ga": {"I": "3/2", "γ/2π_MHz/T": 10.248, "Q_barn": 0.171, "natural_abundance_percent": 60.108, "tests_on_radicals": {"with s-like spin": {"all_electron_a_in_HSE06_MHz": 1783, "VASP's_error_percent": {"HSE06": 1, "r²SCAN": -4, "PBEsol": 1}}, "with pure p spin": {"all_electron_a_in_HSE06_MHz": -310, "VASP's_error_percent": {"HSE06": 6, "r²SCAN": 39, "PBEsol": 2}}, "VASP's_error_in_b_in_HSE06_percent": 3}}, "⁷⁵As": {"I": "3/2", "γ/2π_MHz/T": 7.315, "Q_barn": 0.314, "natural_abundance_percent": 100.0, "tests_on_radicals": {"with s-like spin": {"all_electron_a_in_HSE06_MHz": 1127, "VASP's_error_percent": {"HSE06": 2, "r²SCAN": -3, "PBEsol": 3}}, "with pure p spin": {"all_electron_a_in_HSE06_MHz": -25.0, "VASP's_error_percent": {"HSE06": 43, "r²SCAN": 218, "PBEsol": -30}}, "VASP's_error_in_b_in_HSE06_percent": 1}}}, "about_the_shells": "No symmetry was imposed on the runs. The approximate point group has those of the crystal's operations that keep the nearby atoms within 0.07 Å (0.2 Å in a flexible network, if its bonds match), and the main spins and their couplings within 15%, in HSE06 or on a mesh if one was run. Spins and tensors are averaged over it, since the supercell and its k-point often have less symmetry than the defect. Where they split like nuclei by more than that, the group found is too low. A shell is the nuclei of one element that lie about as far from the defect's middle and whose principal values match within about 5% of the largest, by symmetry or by chance. Its values are their mean, and its place, neighbours and axis are those of one of them. Only the defect's own atoms, those with the most spin and the most strongly coupled are given, and none that lies nearly as close to the defect's image in the next cell. The values are for one frozen structure, whose spin can be gathered on fewer atoms than ESR finds. A real centre that hops or tunnels between like distortions shows their average, and one on another of the host's sites may differ.", "approximate_point_group": "Cs", "shells": [{"nucleus": "¹⁴N", "count": 1, "role": "the defect's own", "place_Å": "1.49 1.49 0.01", "from_the_nearest_atom_with_the_most_spin_Å": 2.08, "neighbours": "4 Ga at 2.04 to 2.08 Å", "spin_on_each_atom": {"HSE06": 0.093, "DD-PBE0": 0.082, "r²SCAN": 0.092, "PBEsol": 0.073, "PBEsol on the mesh": 0.079}, "spin_in_its_sphere_in_HSE06": {"s": 0.037, "p": 0.032}, "isotropic_a_MHz": {"HSE06": 120, "DD-PBE0": 106, "r²SCAN": 113, "PBEsol": 90.9, "PBEsol on the mesh": 101}, "core's_part_of_a_in_HSE06_MHz": 0.49, "axial_b_MHz": {"HSE06": 2.13, "DD-PBE0": 1.75, "r²SCAN": 2.0, "PBEsol": 1.4, "PBEsol on the mesh": 1.52}, "principal_values_in_HSE06_MHz": [124, 118, 118], "axis_of_b_in_HSE06": "0.63 0.63 0.46", "quadrupole_coupling_eQVzz/h_MHz": {"HSE06": -0.32, "DD-PBE0": -0.28, "r²SCAN": -0.3, "PBEsol": -0.26, "PBEsol on the mesh": -0.23}, "η_in_HSE06": 0.03}, {"nucleus": "³³S", "count": 1, "role": "the defect's own", "place_Å": "-1.49 -1.49 -0.01", "from_the_nearest_atom_with_the_most_spin_Å": 2.72, "neighbours": "4 Ga at 2.42 to 2.72 Å", "spin_on_each_atom": {"HSE06": 0.054, "DD-PBE0": 0.047, "r²SCAN": 0.052, "PBEsol": 0.042, "PBEsol on the mesh": 0.042}, "spin_in_its_sphere_in_HSE06": {"s": 0.014, "p": 0.014, "d": 0.003}, "isotropic_a_MHz": {"HSE06": 74.4, "DD-PBE0": 62.9, "r²SCAN": 70.3, "PBEsol": 55.3, "PBEsol on the mesh": 43.0}, "axial_b_MHz": {"HSE06": 2.62, "DD-PBE0": 2.21, "r²SCAN": 2.44, "PBEsol": 1.83, "PBEsol on the mesh": 2.2}, "principal_values_in_HSE06_MHz": [79.6, 72.8, 70.8], "axis_of_b_in_HSE06": "-0.49 -0.49 0.72", "quadrupole_coupling_eQVzz/h_MHz": {"HSE06": 8.09, "DD-PBE0": 7.38, "r²SCAN": 7.49, "PBEsol": 6.73, "PBEsol on the mesh": 6.66}, "η_in_HSE06": 0.1}, {"nucleus": "⁶⁹Ga", "count": 1, "role": "the one with the most spin in HSE06", "place_Å": "0.27 0.25 -1.14", "neighbours": "1 N at 2.08 Å, 2 As at 2.55 Å and 1 S at 2.72 Å", "spin_on_each_atom": {"HSE06": 0.228, "DD-PBE0": 0.188, "r²SCAN": 0.209, "PBEsol": 0.156, "PBEsol on the mesh": 0.151}, "spin_in_its_sphere_in_HSE06": {"s": 0.154, "p": 0.04, "d": 0.008}, "isotropic_a_MHz": {"HSE06": 2560, "DD-PBE0": 2077, "r²SCAN": 2336, "PBEsol": 1667, "PBEsol on the mesh": 1657}, "axial_b_MHz": {"HSE06": 19.0, "DD-PBE0": 15.2, "r²SCAN": 18.7, "PBEsol": 12.6, "PBEsol on the mesh": 10.9}, "principal_values_in_HSE06_MHz": [2598, 2547, 2535], "axis_of_b_in_HSE06": "-0.37 -0.37 0.85"}, {"nucleus": "⁶⁹Ga", "count": 1, "place_Å": "2.66 2.65 -1.21", "from_the_nearest_atom_with_the_most_spin_Å": 3.38, "neighbours": "1 N at 2.05 Å and 3 As at 2.48 to 2.51 Å", "spin_on_each_atom": {"HSE06": 0.039, "DD-PBE0": 0.038, "r²SCAN": 0.038, "PBEsol": 0.035, "PBEsol on the mesh": 0.033}, "spin_in_its_sphere_in_HSE06": {"s": 0.019, "p": 0.015, "d": 0.001}, "isotropic_a_MHz": {"HSE06": 305, "DD-PBE0": 312, "r²SCAN": 319, "PBEsol": 288, "PBEsol on the mesh": 249}, "axial_b_MHz": {"HSE06": 6.27, "DD-PBE0": 5.33, "r²SCAN": 5.85, "PBEsol": 4.44, "PBEsol on the mesh": 4.64}, "principal_values_in_HSE06_MHz": [317, 300, 297], "axis_of_b_in_HSE06": "-0.37 -0.37 0.85"}, {"nucleus": "⁷⁵As", "count": 2, "place_Å": "1.36 -1.36 -2.78", "from_the_nearest_atom_with_the_most_spin_Å": 2.55, "neighbours": "4 Ga at 2.44 to 2.55 Å", "spin_on_each_atom": {"HSE06": 0.052, "DD-PBE0": 0.046, "r²SCAN": 0.049, "PBEsol": 0.04, "PBEsol on the mesh": 0.04}, "spin_in_its_sphere_in_HSE06": {"s": 0.007, "p": 0.019, "d": 0.001}, "isotropic_a_MHz": {"HSE06": 175, "DD-PBE0": 143, "r²SCAN": 152, "PBEsol": 111, "PBEsol on the mesh": 122}, "axial_b_MHz": {"HSE06": 13.9, "DD-PBE0": 12.6, "r²SCAN": 13.3, "PBEsol": 10.8, "PBEsol on the mesh": 10.6}, "principal_values_in_HSE06_MHz": [203, 162, 160], "axis_of_b_in_HSE06": "0.59 -0.58 -0.56", "quadrupole_coupling_eQVzz/h_MHz": {"HSE06": 26.4, "DD-PBE0": 29.8, "r²SCAN": 28.4, "PBEsol": 32.4, "PBEsol on the mesh": 30.9}, "η_in_HSE06": 0.22}, {"nucleus": "⁶⁹Ga", "count": 1, "caution": "Some of these results are doubtful; see the notes after them.", "place_Å": "-2.88 -2.89 -1.41", "from_the_nearest_atom_with_the_most_spin_Å": 4.46, "neighbours": "1 S at 2.42 Å and 3 As at 2.44 to 2.45 Å", "spin_on_each_atom": {"HSE06": 0.029, "DD-PBE0": 0.027, "r²SCAN": 0.028, "PBEsol": 0.026, "PBEsol on the mesh": 0.019}, "spin_in_its_sphere_in_HSE06": {"s": 0.011, "p": 0.012, "d": 0.002}, "isotropic_a_MHz": {"HSE06": 171, "DD-PBE0": 176, "r²SCAN": 182, "PBEsol": 173, "PBEsol on the mesh": 110}, "axial_b_MHz": {"HSE06": 5.59, "DD-PBE0": 4.91, "r²SCAN": 5.55, "PBEsol": 4.33, "PBEsol on the mesh": 3.46}, "principal_values_in_HSE06_MHz": [182, 166, 164], "axis_of_b_in_HSE06": "0.40 0.40 0.83", "notes_on_the_results": {"caution": ["Between the one k-point and the mesh, PBEsol differs by over a third in this shell's largest hyperfine coupling, so every method is rough there."]}}, {"nucleus": "⁶⁹Ga", "count": 2, "place_Å": "-0.02 -2.80 -4.24", "from_the_nearest_atom_with_the_most_spin_Å": 4.36, "neighbours": "4 As at 2.45 to 2.47 Å", "spin_on_each_atom": {"HSE06": 0.016, "DD-PBE0": 0.015, "r²SCAN": 0.015, "PBEsol": 0.013, "PBEsol on the mesh": 0.015}, "spin_in_its_sphere_in_HSE06": {"s": 0.006, "p": 0.005, "d": 0.002}, "isotropic_a_MHz": {"HSE06": 89.3, "DD-PBE0": 86.0, "r²SCAN": 86.1, "PBEsol": 75.0, "PBEsol on the mesh": 86.4}, "axial_b_MHz": {"HSE06": 2.78, "DD-PBE0": 2.39, "r²SCAN": 2.7, "PBEsol": 1.95, "PBEsol on the mesh": 2.23}, "principal_values_in_HSE06_MHz": [94.8, 87.3, 85.7], "axis_of_b_in_HSE06": "0.88 0.37 0.31"}, {"nucleus": "⁶⁹Ga", "count": 1, "caution": "Some of these results are doubtful; see the notes after them.", "place_Å": "5.62 5.61 -1.45", "from_the_nearest_atom_with_the_most_spin_Å": 7.57, "neighbours": "4 As at 2.45 to 2.47 Å", "spin_on_each_atom": {"HSE06": 0.012, "DD-PBE0": 0.013, "r²SCAN": 0.013, "PBEsol": 0.013, "PBEsol on the mesh": 0.01}, "spin_in_its_sphere_in_HSE06": {"s": 0.006, "p": 0.004, "d": 0.001}, "isotropic_a_MHz": {"HSE06": 90.3, "DD-PBE0": 103, "r²SCAN": 101, "PBEsol": 109, "PBEsol on the mesh": 68.4}, "axial_b_MHz": {"HSE06": 1.89, "DD-PBE0": 1.8, "r²SCAN": 2.08, "PBEsol": 1.62, "PBEsol on the mesh": 1.34}, "principal_values_in_HSE06_MHz": [94.1, 89.0, 87.9], "axis_of_b_in_HSE06": "-0.31 -0.31 0.90", "notes_on_the_results": {"caution": ["Between the one k-point and the mesh, PBEsol differs by over a third in this shell's largest hyperfine coupling, so every method is rough there."]}}], "agreement_between_methods": {"about": "Each is against HSE06. The overlap is 1 − Σ|s − s′|/Σ(|s| + |s′|) over all atoms, and is 1 where their spins are the same. The counts and the mean are over the shells above that have a principal value of 5 MHz or more in HSE06, and the mean is of the changes' sizes, in the principal value whose axis lies nearest to that of HSE06's largest.", "DD-PBE0": {"overlap_of_the_atoms'_spins": 0.92, "shells_with_the_same_sign_of_a": "8 of 8", "same_strongest_shell": true, "mean_change_in_the_largest_principal_value_percent": 11}, "r²SCAN": {"overlap_of_the_atoms'_spins": 0.96, "shells_with_the_same_sign_of_a": "8 of 8", "same_strongest_shell": true, "mean_change_in_the_largest_principal_value_percent": 7}, "PBEsol": {"overlap_of_the_atoms'_spins": 0.85, "shells_with_the_same_sign_of_a": "8 of 8", "same_strongest_shell": true, "mean_change_in_the_largest_principal_value_percent": 20}}, "host_crystal": {"space_group": "F-43m", "primitive_cell_Å": ["2.8340 -2.8341 0.0000", "-2.8340 0.0000 -2.8340", "2.8340 2.8341 0.0000"], "supercell_matrix": [[3, 6, 3], [3, 0, 3], [3, 0, -3]], "nearest_image_Å": 17}, "run_times": ["a rough start in PBEsol or PBEsol+U, an HSE06 relaxation, and the couplings in HSE06 and then in the three other methods, and in PBEsol on a mesh, in VASP (216 atoms): 13,209 s on 32 vCPUs (AMD EPYC)."]}